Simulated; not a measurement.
{"formula": "Ca3Ta3MoN8", "space_group": "R-3m", "property": "electric field gradients and quadrupole couplings", "method": {"name": "r²SCAN", "program": "dft", "known_error": "In our tests on 74 crystals, none a known magnet or with a U, 83 quadrupole couplings lay typically 10% from the measured ones, but small ones can be far off, and in four salts with nearly degenerate d orbitals Fe's Mössbauer splittings were mostly 1.6 to 3 times too large."}, "notes": ["The gradients are for atoms at rest. Vzz is the tensor's principal value of largest size. A coupling is the size of eQVzz/h, for the isotope's tabulated quadrupole moment Q (Stone, IAEA, INDC(NDS)-0833, 2021). A site's number counts its element's sites in the structure's order.", "Spin–orbit coupling is left out, which can move the gradients at and beside Ta. In our tests it moved some heavy elements' by next to nothing, and Bi's in Bi₂Se₃ by over half.", "The remaining notes are on the crystal's structure and ground state.", "r²SCAN can give a metal moments that are too large, or that the real one lacks, and can choose the wrong order."], "caution": "Some of these results are doubtful; see the notes after them.", "structure": {"cell": {"a": 6.238, "c": 16.745}, "sites": [["Ca", "9d", 0.5, 0, 0.5], ["Ta", "9e", 0.5, 0, 0], ["Mo", "3a", 0, 0, 0], ["N", "6c", 0, 0, 0.2625], ["N", "18h", 0.1644, 0.8356, 0.5994]], "relaxed_in": "r²SCAN", "starting_structure": "a calculated one from the Alexandria database"}, "values": {"sites": {"Ca": {"Vzz_1e21_V_per_m2": -3.17, "asymmetry": 0.39, "isotope": "43Ca", "quadrupole_coupling_size_MHz": 3.13, "highest_NQR_line_MHz": 0.66}, "Ta": {"Vzz_1e21_V_per_m2": 10.4, "asymmetry": 0.57, "isotope": "181Ta", "quadrupole_coupling_size_MHz": 801, "highest_NQR_line_MHz": 166}, "Mo": {"Vzz_1e21_V_per_m2": -3.44, "asymmetry": 0.95, "isotope": "95Mo", "quadrupole_coupling_size_MHz": 1.83, "highest_NQR_line_MHz": 0.488}, "N1": {"Vzz_1e21_V_per_m2": -0.47, "asymmetry": 0.27, "Vzz_axis": "along c", "isotope": "14N", "quadrupole_coupling_size_MHz": 0.234, "highest_NQR_line_MHz": 0.191}, "N2": {"Vzz_1e21_V_per_m2": 0.68, "asymmetry": 0.51, "isotope": "14N", "quadrupole_coupling_size_MHz": 0.338, "highest_NQR_line_MHz": 0.296}}}, "ground_state": {"method": "r²SCAN", "program": "dft", "energy_above_hull_meV_per_atom": 91, "magnetic_order": "antiferromagnetic"}, "notes_on_the_results": {"notes": ["By Löwdin's projections, N1's p orbital along the axis of Vzz holds 1.44 electrons, and the two across it 1.42 each on average; N2's p orbital along the axis of Vzz holds 1.39 electrons, and the two across it 1.42 each on average. These counts move charge from anions to cations, so they compare only between sites with like neighbours, and to about 0.03 electron. In our tests an imbalance of under 0.2 electron followed the gradient poorly.", "At Ca, Ta and Mo, a coarser mesh of k-points may change the gradient by up to a quarter, or by 0.04 × 10²¹ V/m² where it is small.", "The gradients are those of the magnetic state, whose order, uneven filling of the orbitals or slight distortion can give a site a gradient or an asymmetry that the structure's symmetry forbids. Where it makes a site's atoms differ, the largest is given. Vzz runs from −0.51 to +0.68 at N2 and from +9.5 to +10.4 at Ta. An NQR line leaves out the hyperfine field of that order, which would split it.", "Where the asymmetry is near 1, Vzz's sign and axis say little."]}, "run_times": {"this_property": ["r²SCAN single point with electric field gradients, 2 runs (30 atoms, spin-polarised): 1.8 min (150 k-points) and 3.2 min (280 k-points) on 16 vCPUs (Intel Xeon).", "r²SCAN single point (30 atoms, 256 k-points, spin-polarised): 89 s on 16 vCPUs (AMD EPYC).", "Together these used 1.7 vCPU-hours."]}}